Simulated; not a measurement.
{"formula": "YbSn3", "space_group": "Pm-3m", "property": "surface energy and work function", "of": {"face": "(1 1 1)", "termination": "YbSn3, with YbSn3 at 2.70 Å beneath it as cut"}, "method": {"name": "r²SCAN on a slab", "program": "dft", "known_error": "In our r²SCAN tests, work functions were 0.2 eV too low on average and up to 0.7 (37 faces of 16 crystals), and five elements' mean surface energies within 21% of measurement; compounds' are untested."}, "notes": ["The surface stress is rough: in our test on one face of a metal, it went from 0.8 to 1.9 N/m with the mesh and the thickness.", "The cut breaks 15.8 Sn–Sn (3.31 Å) and 15.8 Yb–Sn (3.31 Å) bonds per nm², for the two new faces together.", "The slab is bare and stoichiometric. A learned potential (PET-OMat) chose its cut and starting positions, from which r²SCAN relaxed it. A reconstruction may have been missed, and no other thickness was tried.", "The values leave out spin–orbit coupling.", "The remaining notes are on the crystal's structure and ground state.", "r²SCAN binds trivalent Yb too weakly, by about 0.6 eV for each Yb atom beyond its usual error, and divalent YbCl₂ by 0.4, in our tests against measurement. It also puts Yb's filled 4f levels too high, which narrows the gap of a compound of divalent Yb or closes it."], "caution": "Some of these results are doubtful; see the notes after them.", "values": {"surface_energy_J_per_m2": 0.53, "work_function_eV": 3.86, "tensile_surface_stress_averaged_over_directions_N_per_m": 1.2, "outer_atoms_move_out_from_slab_middle_A": {"Yb": -0.17, "Sn": 0.0}}, "structure": {"cell": {"a": 4.683}, "sites": [["Yb", "1a", 0, 0, 0], ["Sn", "3c", 0, 0.5, 0.5]], "relaxed_in": "r²SCAN", "starting_structure": "a measured one from the Crystallography Open Database", "slab": {"atoms": 24, "thickness_A": 16.2, "surface_cell": {"a": 6.62, "b": 6.62, "gamma": 60.0}}}, "ground_state": {"method": "r²SCAN", "program": "dft", "energy_above_hull_meV_per_atom": 0, "magnetic_order": "none"}, "notes_on_the_results": {"notes": ["Those differ slightly, which adds to the error of any difference between the runs, and can by itself fail a check.", "The remaining notes are on the crystal's structure and ground state.", "Learned potentials relaxed some other structures of this formula and put them higher, and DFT didn't calculate them, so one may still be lower.", "Spin–orbit coupling takes the ground state's density of states at the Fermi level from 0.30 to 0.38 per eV per atom."]}, "run_times": {"this_property": ["The learned potential PET-OMat, first guess at the structure, which DFT may not use (4 atoms): 9 s on 4 vCPUs (AMD EPYC).", "The learned potential PET-OMat, screening and relaxations of candidate slabs, 3 runs (at most 112 atoms): from 24 s (1 face) to 75 s (9 faces) on 16 vCPUs (AMD EPYC), summing to 2.2 min.", "r²SCAN relaxation in a fixed cell (24 atoms, 36 k-points, cell with vacuum, 4 steps): 4.2 min on 4 vCPUs (Intel Xeon 6975P-C).", "r²SCAN relaxation in a fixed cell (40 atoms, 24 k-points, cell with vacuum, 5 steps): 9.6 min on 16 vCPUs (AMD EPYC).", "r²SCAN single point, 3 runs: from 1.9 min (4 atoms, 1,944 k-points) to 3.8 min (24 atoms, 81 k-points, cell with vacuum) on 4 vCPUs (Intel Xeon), summing to 7.8 min.", "r²SCAN single point (40 atoms, 54 k-points, cell with vacuum): 3.2 min on 16 vCPUs (AMD EPYC).", "r²SCAN relaxation in a fixed cell, 4 runs (cell with vacuum): from 18 s (12 atoms, 64 k-points, 5 steps) to 72 s (40 atoms, 24 k-points, 6 steps) on 16 vCPUs (AMD EPYC), summing to 3.3 min.", "r²SCAN single point, 4 runs: from 14 s (4 atoms, 2,016 k-points) to 44 s (8 atoms, 1,008 k-points) on 4 vCPUs (AMD EPYC), summing to 2.3 min.", "r²SCAN single point, 3 runs (cell with vacuum): from 31 s (20 atoms, 108 k-points) to 63 s (40 atoms, 54 k-points) on 16 vCPUs (AMD EPYC), summing to 2.5 min.", "Together these used 6.5 vCPU-hours.", "These runs were for 6 cuts of its faces together."]}}